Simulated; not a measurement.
{"formula": "BaCa2Au2", "space_group": "Cmc2_1", "property": "optical response and colour of a metal", "method": {"name": "r²SCAN", "program": "dft", "known_error": "In our tests on 21 metals, its reflectance near 633 nm missed the measured one by 4 percentage points in the median, but by 19 to 28 in copper, TiN and AuAl₂, and in an earlier test by 38 in VN."}, "notes": ["The spectrum is that of independent particles, without local fields or spin–orbit coupling. The free electrons' damping isn't calculated, but taken as 0.1 eV. The transitions between bands are smeared by 0.1 eV, and their lifetimes, which would smooth peaks and dips, are left out.", "A reflectance is a flat surface's at normal incidence, and the colour is that of its mirror reflection in daylight. They and ε are means over polarisations. The film is free-standing and has that mean ε, and the sunlight is AM1.5G. The sphere is far smaller than the wavelength, and a value for a range is a mean over photon energy.", "r²SCAN puts the filled d bands of Au too high, so any transitions from them begin too low, in a true metal by some tenths of an eV.", "The lowest plasmon is taken as the first energy at which ε₁ rises through zero with an ε₂ under 2, or under 5 if that zero is sharp. The strongest peak of energy loss can lie far higher. Over 8 eV ε₁ often grazes zero, so the plasmon can be many eV wide, and another zero could have counted. Its energy hasn't been tested against measurement."], "values": {"unscreened_plasma_energy_of_free_electrons_eV": 2.41, "least_unscreened_plasma_energy_over_polarisations_eV": 2.13, "polarisation_of_plasmon_and_onset": "along c", "lowest_plasmon_eV": 8.57, "interband_onset_eV": null, "reflectance_percent": {"450 nm": 56, "550 nm": 70, "633 nm": 70, "650 nm": 71}, "permittivity_at_633_nm": {"ε1": -10, "ε2": 8.7}, "interband_ε2": {"0.5 eV": 71, "0.75 eV": 51, "1 eV": 36, "1.25 eV": 26, "1.5 eV": 18, "2 eV": 8.0, "3 eV": 2.0, "5 eV": 5.3}, "plasmonic_quality_−ε1/ε2_at_633_nm": 1.2, "colour_CIELAB": {"L*": 87, "a*": -4, "b*": 12, "C*": 13}, "sunlight_absorbed_by_an_opaque_piece_percent": 35, "daylight_through_a_10_nm_film_percent": 52, "width_of_hyperbolic_range_eV": 0.0, "absorption_of_a_small_sphere_in_water_um2_per_um3": {"400 to 700 nm": 55, "700 to 1350 nm": 5.7}, "mean_interband_ε2_from_800_to_2500_nm": 39}, "structure": {"cell": {"a": 4.383, "b": 14.89, "c": 9.703}, "sites": [["Ba", "4a", 0, 0.0996, 0], ["Ca", "4a", 0, 0.1803, 0.369], ["Ca", "4a", 0, 0.3895, 0.1474], ["Au", "4a", 0, 0.2494, 0.6715], ["Au", "4a", 0, 0.4549, 0.8442]], "relaxed_in": "r²SCAN", "starting_structure": "a calculated one from the Alexandria database"}, "ground_state": {"method": "r²SCAN", "program": "dft", "energy_above_hull_meV_per_atom": 49, "magnetic_order": "none"}, "notes_on_the_results": {"notes": ["The free electrons' plasma energy is 2.41 eV (2.1 along a, 2.4 along b and 2.7 along c). The plasmon is given for light polarised along c, where the crystal conducts best. That polarisation's ε₁ first rises through zero at 3.24 eV, but with an ε₂ of 2.4 that is too damped to count as a plasmon. With such a loss a zero counts only if its width is under a fifth of its energy, and this one's width is 0.69 eV. The lowest zero that is sharp, or has little loss, is the plasmon at 8.57 eV. By axis, the lowest plasmons are: 3.32 eV (a zero at 0.22 eV is too damped) along a, 3.12 eV (a zero at 0.36 eV is too damped) along b and none under 8 eV (a zero at 3.24 eV is too damped) along c.", "Up to 8 eV, the mean ε₂ of the transitions between bands has a local peak of 5.3 at 5.1 eV. For light polarised along c, the ε₂ of the transitions between bands is already over 1 at 0.3 eV, the lowest energy that is looked at, so no onset is given. A clear window, in which it stays under 1 just above the plasmon, is looked for only where the plasmon lies under 5 eV.", "At 633 nm, depending on the polarisation, it reflects 74% along a, 71% along b and 66% along c, a contrast of 9 points by the unrounded values.", "Between 0.5 and 5 eV, a small sphere of it in water absorbs with its most prominent peak at 2.80 eV, where its cross-section for each volume is 110 μm² per μm³ and ε is −2.8 + 2.2i for the polarisation that absorbs most. The sphere's plasmon needs ε₁ near −3.5 and a small ε₂.", "From 0.3 eV, the lowest energy that is looked at, to 0.61 eV, ε₁ is negative for one polarisation and positive for another, and that is the widest of several such stretches. But to count as hyperbolic it has to be larger in size than ε₂ in both, and no such range is 0.05 eV wide. Within that stretch it comes nearest at 0.44 eV, where ε is 21 + 76i along a, 7.3 + 77i along b and −27 + 83i along c."]}, "run_times": {"this_property": ["r²SCAN single point with independent-particle optics (10 atoms, 240 k-points, 120-point k-mesh for the optics, 185 bands, k·p interpolation between the k-points): 3.2 min on 4 vCPUs (AMD EPYC)."]}}